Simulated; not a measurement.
{"formula": "SrCeCuTe3", "space_group": "Cmcm", "property": "magnetic ground state among collinear orders", "method": {"name": "r²SCAN+rVV10", "program": "dft", "known_error": "On compounds of Ce, Yb and the actinides in our tests, it told rightly whether a magnet has a net moment or is an antiferromagnet in 29 of 41, and gave moments to 30 of 43 that have no magnetic order. Its competing phases and elements may have used any of our builds. Put on one zero, their energies agreed within 0.13 meV per atom in nine of ten, but about one magnetic run in fifty ended in another state."}, "notes": ["The moments are spins alone, and a site's is that within a sphere whose radius is about 0.4 of its atom's shortest bond.", "The values with spin–orbit coupling rest on a further run, with no atom moved and the spins started along c. All the others leave it out. A small change in Ce's spin doesn't show that the coupling matters little.", "r²SCAN leaves the 4f electron of trivalent Ce at the Fermi level, which can make an insulator a metal. A partly filled 4f shell has several states in r²SCAN, and a calculation can end in one that is up to 0.1 eV per atom above the lowest.", "Beside the open 4f shell of trivalent Ce, Eu or Yb, the gap in r²SCAN+rVV10 usually opens at the 4f levels, and was 4 to 8 times too narrow in our tests on five oxides.", "The moment on Ce is the spin alone, without the orbital moment, which opposes the spin and is usually larger."], "caution": "Some of these results are doubtful; see the notes after them.", "values": {"magnetic_order": "antiferromagnetic", "kind_of_order_is_decided_in_this_method": false, "net_moment_μB_per_formula_unit": 0.0, "site_moments_μB": {"Ce": [1.05, -1.05]}, "with_spin_orbit": {"sizes_of_spin_moments_μB": {"Ce": 1.04}}, "without_it_on_the_same_k_points": {"sizes_of_spin_moments_μB": {"Ce": 1.05}}, "list_of_orders": [{"order": "the ground state's order (spins opposed in all of the Ce–Ce pairs at 4.38 Å, all at 5.86 Å and half at 7.57 Å)", "energy_meV_per_magnetic_atom": -66}, {"order": "spins opposed in all of the Ce–Ce pairs at 4.38 Å, half at 5.86 Å and half at 7.57 Å", "energy_meV_per_magnetic_atom": -65}, {"order": "spins opposed in all of the Ce–Ce pairs at 4.38 Å, none at 5.86 Å and half at 7.57 Å", "energy_meV_per_magnetic_atom": -65}, {"order": "spins opposed in none of the Ce–Ce pairs at 4.38 Å, all at 5.86 Å and all at 7.57 Å", "energy_meV_per_magnetic_atom": -65}, {"order": "parallel spins", "energy_meV_per_magnetic_atom": 0}]}, "structure": {"cell": {"a": 4.41, "b": 14.416, "c": 11.742}, "sites": [["Sr", "4c", 0, 0.248, 0.25], ["Ce", "4a", 0, 0, 0], ["Cu", "4c", 0, 0.5302, 0.25], ["Te", "4c", 0, 0.9224, 0.25], ["Te", "8f", 0, 0.3553, 0.5751]], "relaxed_in": "r²SCAN+rVV10", "starting_structure": "a calculated one from the Open Quantum Materials Database"}, "ground_state": {"method": "r²SCAN+rVV10", "program": "dft", "energy_above_hull_meV_per_atom": 22}, "notes_on_the_results": {"notes": ["By their coarse meshes of k-points, the list's energies can be several meV off.", "The magnetic order is undecided, since the states that were compared may fill their orbitals differently. The values are for the one that ends lowest. Spins are opposed in all of the Ce–Ce pairs at 4.41 Å and in all at 5.87 Å. The spins form alternating (112) layers, 3.4 Å apart.", "This is the lowest state found from ten collinear starts. The list's distances and energies, per Ce, are from rougher runs with fewer k-points, on the structure relaxed from parallel spins. With the two compared states relaxed and with the full k-points, this state lies 65 meV per Ce below parallel spins. The list leaves out further states, from +88 up.", "In our runs on such 4f spins, the parallel order and the best opposed one mostly lie within a few meV, so a difference this large probably comes from another filling of the 4f orbitals. So the order is in doubt."]}}